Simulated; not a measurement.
{"formula": "Mg5ZnO6", "space_group": "C2/m", "property": "point defect", "of": {"defect": "Co on Mg's site", "site": ["Mg", "2a", 0, 0, 0]}, "method": {"name": "r²SCAN supercell at one k-point, searched from several starting structures in PBEsol, corrected for its size, and set against HSE06's band edges", "program": "VASP 6.6.1, with our DFT code for the band edges and the permittivity, and pydefect 0.10.1 for the correction", "known_error": "Twenty-nine levels of Ti to Cu, nearly all in tetrahedral semiconductors, were 0.2 eV from measured ones on average, but both in gaps of over 3.5 eV were 0.8 too high; formation energies were 0.5 eV off for Schottky and Frenkel pairs, nearly all in halides, and a like calculation of neutral oxygen vacancies was 0.8 eV off."}, "notes": ["Where Co has a partly filled d or f shell, its levels are less sure, since r²SCAN misplaces such a shell.", "The remaining notes are on the crystal's structure and ground state.", "The gap in r²SCAN is typically 20 to 30% too narrow, by our tests."], "caution": "Some of these results are doubtful; see the notes after them.", "structure": {"cell": {"a": 5.164, "b": 8.94, "c": 5.163, "beta": 109.51}, "sites": [["Mg", "2a", 0, 0, 0], ["Mg", "4g", 0, 0.3346, 0], ["Mg", "4h", 0, 0.1669, 0.5], ["Zn", "2d", 0, 0.5, 0.5], ["O", "4i", 0.2467, 0, 0.7535], ["O", "8j", 0.2472, 0.1687, 0.2479]], "relaxed_in": "r²SCAN", "starting_structure": "a calculated one from the Alexandria database"}, "values": {"host_band_gap_eV": 5.5, "stable_charges": [2, 1, 0, -1], "further_charges_may_be_stable": true, "transition_levels": [{"charges": "+2/+1", "above_valence_band_eV": 0.74, "below_conduction_band_eV": 4.76}, {"charges": "+1/0", "above_valence_band_eV": 2.34, "below_conduction_band_eV": 3.16}, {"charges": "0/-1", "above_valence_band_eV": 4.45, "below_conduction_band_eV": 1.06}], "formation_energy_with_fermi_level_at_valence_band_top_eV": {"+2": -2.65, "+1": -1.91, "0": 0.43, "-1": 4.88}, "formation_energy_with_fermi_level_in_mid_gap_eV": 0.43, "growth_for_these_energies": {"favours_the_defect": "most", "chemical_potentials_from_elements_at_0_K_eV": {"Co": 0.0, "Mg": -3.54}, "in_equilibrium_with": ["the phases into which the crystal would decompose, in its place", "elemental Co", "solid MgO from the Materials Project", "solid ZnO from the Materials Project", "solid ZnCo₂O₄ from the Materials Project"]}, "unpaired_electrons": {"+2": 1, "+1": 0, "0": 3, "-1": 2}, "capture_of_a_carrier": {"charge_before": -1, "captures": "hole", "zero_phonon_line_eV": 4.45, "relaxation_energy_eV": 1.12, "mean_phonon_energy_meV": 77, "huang_rhys_factor": 14.6, "classical_barrier_to_nonradiative_capture_eV": 2.48, "emission_peak_if_radiative_eV": 3.33, "emission_width_at_300_K_eV": 0.73}}, "ground_state": {"method": "r²SCAN", "program": "our DFT code", "energy_above_hull_meV_per_atom": 15, "magnetic_order": "none"}, "notes_on_the_results": {"notes": ["Charges from +3 to −1 were calculated, in a supercell of 96 atoms whose images lie 10.3 Å apart. There, at one mean-value k-point, away from Γ, VASP relaxed 26 defect structures with PBEsol, and then, with r²SCAN, the best at each charge that the defect held. A relaxation stops, often at its first step in the second functional, once it is predicted to gain under 4 meV more in the first or 8 meV in the second, and that gain is counted. One that runs out of steps may have up to 50 meV left. The size correction (after Kumagai and Oba) uses a static permittivity of 11.3 to 11.4 by axis. Of three sites it is on the one that is lowest at a charge of +1, by 0.03 and 0.15 eV in PBEsol. Its other charges were started only there, and on another site its levels may differ.", "Aligned by the mean electrostatic potential, HSE06's valence-band top lies 0.93 eV below r²SCAN's, and its conduction-band bottom 0.13 eV above r²SCAN's, whose gap is 4.44 eV with the supercell's settings. Unless it is said below, a deep level stays put while those edges move, so its depth changes by that edge's shift.", "It isn't clear whether one of its orbitals shifts with a band edge from r²SCAN to HSE06, which leaves its level (+3/+2) unsettled.", "At a charge of +1, it has 6 O at 1.98 Å, where Mg had 6 O at 2.08 to 2.11 Å. At a charge of 0, with three unpaired electrons and 89% of the atoms' spin on one Co, it has 6 O at 2.10 to 2.14 Å, where Mg had 6 O at 2.08 to 2.11 Å. At a charge of +2, with one unpaired electron and 91% of the atoms' spin on one Co, it has 6 O at 1.93 Å, where Mg had 6 O at 2.08 to 2.11 Å. At a charge of +3, with two unpaired electrons and 57% of the atoms' spin on one Co, it has 6 O at 1.92 Å, where Mg had 6 O at 2.08 to 2.11 Å. At a charge of −1, with two unpaired electrons and 94% of the atoms' spin on one Co, it has 6 O at 2.22 Å, where Mg had 6 O at 2.08 to 2.11 Å.", "These energies put the crystal 15 meV per atom above its competing phases of other formulas, which is within the functional's error, so it is taken as level with them, which narrows the chemical potentials' range or fixes them.", "At a charge of −1 the defect can capture a hole from the valence-band top, which frees 4.45 eV. The atoms then move, by 1.4 amu^½ Å in mass-weighted distance, and give 1.12 eV to phonons, so the emission peaks at 3.33 eV. Of that relaxation, 0.46 eV is the correction for the cell's size, mostly for the ions' polarisation beyond it. The motion and its forces are only those within the cell. By the forces that set off that motion, the phonons' mean energy is 77 meV, and so the Huang–Rhys factor is 15. That makes the band 0.69 eV wide at half its height in the cold, and 0.73 eV at 300 K. The two states' parabolas cross 2.5 eV up, which is the classical barrier to capture without light. Any error in HSE06's gap passes into these energies. Stiff modes rule the phonons' mean energy, so the Huang–Rhys factor is a lower bound. This isn't the light of a transition within Co's own d or f shells, which wasn't calculated. The hole is taken from its band's edge, though by this method it first traps itself in this crystal, by 0.55 eV, which would lower the zero-phonon line by as much. In our tests in GaN, this method's emission peaks were 0.15 to 0.9 eV too low.", "At a charge of +3, but for the move of the valence-band top to HSE06's, holes are bound hardly more deeply than in the perfect crystal, if at all, and may lie on the host. So that charge isn't counted. Whether a charge more positive than +2 is stable isn't known, since that turns on an energy that this method can't give.", "These numbers aren't settled, and are only for information. With the Fermi level at the valence-band top, the formation energy came out at −2.66 eV at a charge of +3. Counted from the valence-band top, the runs put the level (+3/+2) at 0.01 eV.", "O₂ is taken as no richer than at 1000 K and 1 bar, and all else is at 0 K. With the Fermi level less than 1.91 eV above the valence-band top, or less than 0.62 eV below the conduction-band bottom, its energy is below zero, so it would form until it had pushed the Fermi level back.", "The level (+2/+1) lies inside r²SCAN's own valence band, and would leave the gap if it moved with that edge to HSE06's. Only the nearest neighbours are listed, so longer bonds may be left out. HSE06 often makes so wide a gap too narrow, by a few tenths of an eV or, in the widest, by over 2 eV, so levels may lie further from one edge or both than is given, and one just inside the true gap may be missed. The edges' error also passes into the formation energies of charged states, and of those with a shallow or localised carrier."]}, "run_times": {"this_property": ["Our DFT code, r²SCAN single point (12 atoms, 84 k-points): 6 s on 4 vCPUs (AMD EPYC).", "Our DFT code, HSE06 single point with band energies (12 atoms, 60 k-points, bands at 2 k-points): 35 s on 16 vCPUs (AMD EPYC).", "Our DFT code, r²SCAN single point with band energies (12 atoms, 192 k-points, bands at 4 k-points): 11 s on 4 vCPUs (AMD EPYC).", "Our DFT code, r²SCAN DFPT Γ-point phonons, permittivity and Born charges with their ground state (12 atoms, 84 k-points, further k-points of its own for the field's response): 22 s on 16 vCPUs (AMD EPYC).", "pydefect, finite-size charge corrections, 29 runs: 2 to 4 s each on 4 vCPUs, summing to 66 s.", "Its runs, timed or not, include those on the perfect crystal, and any on an element, but not those behind its hull of competing phases."]}}